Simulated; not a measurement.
{"formula": "Mg2GeO4", "space_group": "Pnma", "property": "band gap under pressure", "method": {"name": "r²SCAN, from cells of slightly less and more volume with the shape and atoms relaxed, at 0 K", "program": "dft", "known_error": "In our tests of r²SCAN on nine mostly stiff crystals without moments, the gap's dE/d ln V was on average 1.0 eV from the measured one and its dE/dP 7 meV per GPa, though a soft crystal's error per GPa can be many times that."}, "notes": ["The remaining notes are on the crystal's structure and ground state.", "A real form can lie above another if it is made at high pressure or temperature. DFT can also misrank two forms, as r²SCAN puts rutile above anatase, and hcp Co above bcc.", "The gap in r²SCAN is typically 20 to 30% too narrow, by our tests."], "structure": {"cell": {"a": 10.293, "b": 6.023, "c": 4.913}, "sites": [["Mg", "4a", 0, 0, 0], ["Mg", "4c", 0.2243, 0.25, 0.4928], ["Ge", "4c", 0.4053, 0.25, 0.9356], ["O", "4c", 0.06, 0.25, 0.7292], ["O", "4c", 0.4082, 0.25, 0.2883], ["O", "8d", 0.1647, 0.521, 0.2661]], "relaxed_in": "r²SCAN", "starting_structure": "a calculated one from the Materials Project"}, "values": {"gap_slope_with_pressure_meV_per_GPa": 35.6, "gap_slope_with_log_volume_eV": -4.31, "least_direct_gap_slope_with_log_volume_eV": -4.31, "hydrostatic_bulk_modulus_GPa": 121}, "measured": ["The measured bulk modulus is 124.6 GPa, with the pressure derivative fixed at a computed 3.86, at room temperature, by x-ray diffraction under pressure, on a powder (Valli Divya et al., arXiv:2309.11336, 2023).", "Crystals usually soften as they warm, so a modulus that is measured at room temperature tends to lie below the true one at 0 K.", "Measured: bulk modulus 120 GPa (olivine, single crystal, 298 K, adiabatic).", "Measured: bulk modulus 124.6 GPa (powder, synchrotron XRD in a diamond-anvil cell).", "Measured: bulk modulus 120 GPa (Brillouin spectroscopy)."], "ground_state": {"method": "r²SCAN", "program": "dft", "energy_above_hull_meV_per_atom": 18, "band_gap_eV": 4.36, "magnetic_order": "none"}, "notes_on_the_results": {"notes": ["With 2% less and more volume (steps of 0.02 in ln V), and the shape and atoms relaxed, the pressure changes by +2.53 and −2.32 GPa, which is a bulk modulus of 121 GPa. Each 1% of volume changes a by 0.43%, b by 0.36% and c by 0.21%.", "The r²SCAN gap changes by +86 meV when squeezed and by −86 meV when stretched, so dE/d ln V is −4.31 eV and dE/dP is 35.6 meV per GPa.", "The gap stays direct, so the least direct gap has nearly the same slope.", "The remaining notes are on the crystal's structure and ground state.", "The crystal lies 18 meV per atom above another structure of this formula, a measured one (COD 9010486) in space group Fd-3m."]}, "run_times": {"this_property": ["r²SCAN relaxation in a fixed cell, 6 runs (28 atoms, 120 k-points): from 22 s (2 steps) to 45 s (6 steps) on 16 vCPUs, summing to 3.4 min.", "r²SCAN single point with band energies, 3 runs (28 atoms, 36 k-points, bands at 50 k-points): 7 to 8 s each on 16 vCPUs (AMD EPYC), summing to 22 s.", "Together these used 61 vCPU-minutes."]}}